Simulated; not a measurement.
{"formula": "Sr2CaWO6", "space_group": "Fm-3m", "property": "elastic stiffness", "method": {"name": "r²SCAN, from the stresses under strains of about 1% with the atoms relaxed, at 0 K", "program": "dft", "known_error": "In our tests of r²SCAN on semiconductors and insulators without moments, the bulk modulus was typically 6% from the measured one (167 crystals), and the shear modulus 4%, mostly too high (57)."}, "notes": ["The constants are the independent ones, in Voigt's notation.", "The first three moduli are a polycrystal's, as Hill's means of Reuss's and Voigt's bounds, and they give the sound speeds and the Debye temperature. The hydrostatic bulk modulus is a single crystal's, in the limit of zero pressure. The minimum conductivity is Cahill's estimate of what vibrations alone would carry in the same solid fully disordered, at high temperature, and isn't the crystal's.", "An elastically stable crystal can still have unstable vibrations.", "The values leave out spin–orbit coupling.", "The remaining notes are on the crystal's structure and ground state.", "In a wide-gap oxide of Ti, V, Nb, Ta, Mo or W, the gap in r²SCAN is typically 0 to 15% below the measured edge of absorption, by our tests."], "caution": "Some of these results are doubtful; see the notes after them.", "values": {"bulk_modulus_GPa": 129, "shear_modulus_GPa": 54.4, "young_modulus_GPa": 143, "poisson_ratio": 0.31, "elastically_stable": true, "elastic_constants_GPa": {"C11": 274, "C12": 56.2, "C44": 32.9}, "density_g_per_cm3": 5.83, "hydrostatic_bulk_modulus_GPa": 129, "bulk_modulus_bounds_GPa": [129, 129], "shear_modulus_bounds_GPa": [45.6, 63.3], "universal_anisotropy_index": 1.9, "bulk_over_shear_modulus": 2.37, "young_moduli_along_x_y_z_GPa": [255, 255, 255], "linear_compressibilities_along_x_y_z_per_TPa": [2.59, 2.59, 2.59], "longitudinal_sound_speed_km_per_s": 5.88, "transverse_sound_speed_km_per_s": 3.06, "mean_sound_speed_km_per_s": 3.42, "debye_temperature_K": 421, "minimum_lattice_thermal_conductivity_W_per_m_K": 1.1}, "structure": {"cell": {"a": 8.262}, "sites": [["Sr", "8c", 0.25, 0.25, 0.25], ["Ca", "4a", 0, 0, 0], ["W", "4b", 0.5, 0.5, 0.5], ["O", "24e", 0.2687, 0, 0]], "relaxed_in": "r²SCAN", "starting_structure": "a calculated one from the Materials Project"}, "ground_state": {"method": "r²SCAN", "program": "dft", "energy_above_hull_meV_per_atom": 68, "magnetic_order": "none"}, "notes_on_the_results": {"notes": ["The crystal is so anisotropic that its polycrystal's shear modulus, and what follows from that, is only a rough guide.", "The remaining notes are on the crystal's structure and ground state.", "The crystal lies 68 meV per atom above another structure of this formula, a measured one (COD 2104688) in space group P2_1/c."]}, "run_times": {"this_property": ["r²SCAN relaxation in a fixed cell for the elastic constants, 3 runs (10 atoms, 5×5×5 k-mesh): from 5 s (1 step) to 14 s (4 steps) on 4 vCPUs (AMD EPYC), summing to 32 s."]}}